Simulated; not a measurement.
{"material": "amorphous SiO₂/largely crystalline HfO₂ with an oxide layer of 50% Ce and 50% Sr", "family": "dipole layers between amorphous silica and largely crystalline hafnia", "design": {"dopant": "Sr", "codopant": "Ce", "share": 50}, "added_cations_1e14_per_cm2": {"Ce": 3.63, "Sr": 3.63}, "method": "Learned potentials made this structure. NEP89 quenched the two films, and PET-MAD relaxed them, and then, with every mass set to 25 u, melted the middle of the stack at 5000 K, held it at 3200 K for 4.5 ps, cooled it to 1400 K in 9 ps and then to 100 K, and relaxed it. r²SCAN at 500 eV (PAW, Γ point, dipole correction) then relaxed it for up to 12 steps, towards 0.12 eV/Å. Atoms tagged 0 stayed where the potentials put them, and those tagged 2 moved as one body. The undoped stacks' and crystalline oxides' values were calculated beforehand in the DFT code, with the same PAW files. A threshold shift is the vacuum step of a blank, which is the same stack with a layer of HfO₂, less this stack's.", "check_against_measurements": "This method missed its check: for six elements, differences between mean shifts were 0.32 V off, where 0.25 was allowed and predicting no change gives 0.44. That supports a large change's direction, and not its size. The other quantities are unchecked. No measured shift was compared for Ce. Measured with Sr alone, in other stacks: the most negative of five caps of unknown dose (Kirsch et al., Applied Physics Letters, 2008), whose shifts were 0.25 to 0.6 V in size (Sivasubramani et al., VLSI Symposium 2007).", "limits": "There is no silicon channel, gate metal or fixed charge, and the layer was put at the interface by hand. The potentials have no explicit long-range electrostatics. PET-MAD's energies favour large dipoles more than r²SCAN's do, so it probably exaggerates differences between layers. The slab's free faces can set its gap. The melt's height is fixed by an assumed volume for each oxide, which the added thickness mostly repeats.", "note": "This is one small glass. Its step scatters from glass to glass by 0.6 to 1.2 V, depending on the layer, so only the mean of many is a prediction. A state's shares are as the DFT code divides it among the atoms, and another division would give other shares.", "zero_of_the_shifts": "The blank only adds HfO₂ to HfO₂, which should shift nothing, yet its vacuum step lies 0.26 ± 0.05 V from that of the stack with no layer, for an unknown cause. So the zero of these shifts is unsure by about that much, and those from the blank were mostly more negative than the measured ones.", "threshold_shift_of_all_cells_V": {"mean": -0.709, "standard_error": 0.071, "cells": 123, "mean_from_the_stack_with_no_layer": -0.44}, "r2SCAN": {"vacuum_step_hafnia_less_silica_eV": -1.519, "slab_gap_eV": 1.272, "highest_filled_state_shares": {"Si": 0.03, "O": 0.95, "Hf": 0.0, "Ce": 0.0, "Sr": 0.02}, "lowest_empty_state_shares": {"Si": 0.0, "O": 0.03, "Hf": 0.0, "Ce": 0.97, "Sr": 0.0}, "threshold_shift_V": -0.456, "largest_force_left_eV_per_angstrom": 0.711, "dopants": {"Ce": {"effective_coordination_number": 4.24, "oxygen_bond_angstrom": 2.185, "share_of_its_oxygens_on_Si": 0.75, "share_of_its_oxygens_on_Hf": 0.12}, "Sr": {"effective_coordination_number": 4.09, "oxygen_bond_angstrom": 2.479, "share_of_its_oxygens_on_Si": 0.71, "share_of_its_oxygens_on_Hf": 0.24}}, "Si_O_Si_bridges": 38, "oxygens_on_one_Si": 21, "O_O_bonds": 0}, "structure_from_the_learned_potentials": {"cell_angstrom": [10.5, 10.5, 30.0], "elements": "Si Si O O O Si O Si Si O O Si O O Si O O O O O O Si O O Si Si Si Si O O O Si O O O O Si O Si O O O O O Si O O O Si O O Si O Si O O Si O O O Si O Si O O O O O Si O Si O O O O Hf O Hf O Hf O O Hf O Hf Hf O O Hf O O O Hf O Hf O Hf O O O Hf O Hf O Hf Hf O Hf O O O O O O O O O O O O Hf O O O O Hf Hf O O Hf O O O Hf Hf Hf O Hf O O Hf O O O Ce O O O O Sr O O Sr Ce Sr O O Ce O Ce O O O Sr", "tags": "01101100010001111011011010111101100111011111110010010011101000001100010021211111222212222112121221111122111221211121212122121212122221222111221111111111111111111111", "positions_angstrom": [[5.265, 9.789, 6.525], [7.574, 5.785, 9.581], [1.95, 9.047, 11.831], [4.364, 3.748, 6.93], [8.8, 5.33, 10.72], [2.926, 4.964, 11.178], [2.082, 4.79, 7.58], [4.171, 7.804, 8.538], [0.012, 1.104, 7.252], [3.922, 8.32, 10.05], [4.382, 6.175, 8.258], [0.307, 8.926, 6.26], [2.952, 1.602, 7.735], [1.268, 2.054, 13.438], [7.967, 0.264, 13.746], [2.584, 3.795, 12.235], [0.846, 4.595, 14.168], [5.263, 8.869, 7.902], [10.466, 3.718, 11.781], [0.466, 9.912, 18.824], [6.665, 4.502, 9.05], [0.828, 9.858, 17.165], [1.754, 2.908, 9.495], [0.81, 10.486, 6.363], [9.398, 8.446, 15.392], [8.231, 9.89, 6.497], [7.254, 6.816, 17.05], [4.179, 6.297, 13.539], [1.975, 8.756, 17.058], [4.376, 9.769, 12.046], [0.596, 0.721, 8.75], [1.16, 3.621, 12.993], [3.921, 4.549, 18.876], [3.448, 6.298, 5.889], [4.139, 8.991, 5.599], [5.086, 5.08, 14.064], [0.385, 2.35, 16.964], [10.106, 1.895, 15.5], [2.056, 1.378, 9.068], [0.027, 7.648, 14.635], [9.396, 0.965, 13.187], [5.313, 7.511, 13.411], [6.542, 6.793, 10.34], [9.508, 3.376, 17.198], [10.403, 4.868, 10.607], [0.855, 10.175, 14.409], [1.498, 8.148, 5.469], [10.365, 4.466, 9.056], [0.205, 1.112, 14.189], [6.758, 9.815, 5.838], [2.825, 8.132, 7.68], [5.48, 3.668, 9.908], [8.307, 6.558, 8.35], [2.994, 7.885, 6.072], [7.199, 1.333, 14.642], [2.83, 0.372, 10.076], [3.204, 9.54, 10.953], [8.932, 0.849, 6.889], [7.865, 7.409, 12.729], [9.318, 9.075, 5.571], [3.603, 5.219, 7.15], [0.397, 2.699, 7.141], [4.455, 2.186, 7.536], [5.073, 0.924, 6.699], [6.034, 3.345, 11.338], [1.402, 5.583, 10.746], [5.297, 2.321, 8.935], [10.45, 8.149, 7.678], [1.056, 3.74, 8.25], [3.976, 4.405, 10.063], [9.045, 8.014, 8.508], [8.076, 9.159, 7.93], [2.191, 5.698, 24.471], [7.964, 4.054, 14.121], [9.186, 5.698, 24.468], [9.252, 8.501, 19.217], [7.543, 1.958, 18.765], [3.979, 5.92, 20.378], [9.149, 7.139, 20.689], [7.42, 0.636, 20.343], [9.18, 2.888, 24.527], [2.185, 0.447, 24.477], [0.438, 1.739, 24.105], [0.442, 0.486, 22.522], [9.131, 3.308, 19.258], [9.193, 9.576, 23.008], [9.191, 0.449, 24.479], [0.437, 3.212, 22.719], [3.939, 6.987, 24.103], [5.68, 1.826, 20.5], [2.213, 7.072, 20.704], [5.688, 8.137, 24.53], [7.463, 5.874, 20.399], [5.684, 0.447, 24.464], [2.269, 8.467, 19.199], [7.446, 0.48, 22.521], [2.189, 4.325, 23.0], [9.16, 4.603, 20.889], [2.253, 4.584, 20.859], [0.328, 2.048, 18.708], [5.65, 3.232, 19.018], [5.654, 9.848, 20.827], [9.184, 4.323, 23.002], [7.424, 5.734, 22.521], [0.458, 5.997, 20.445], [3.918, 0.727, 20.366], [1.715, 3.342, 16.985], [5.682, 4.327, 23.004], [2.191, 2.889, 24.528], [3.873, 10.431, 14.983], [2.189, 8.14, 24.529], [1.305, 0.853, 16.818], [2.124, 1.887, 20.588], [7.304, 10.317, 12.355], [7.443, 8.458, 22.718], [3.825, 2.052, 18.738], [5.684, 5.695, 24.482], [5.842, 7.107, 20.351], [3.926, 0.478, 22.516], [3.926, 9.849, 18.876], [5.689, 9.569, 23.0], [5.681, 2.888, 24.528], [2.157, 9.829, 20.816], [3.94, 8.454, 22.711], [9.273, 9.816, 20.812], [3.934, 1.738, 24.097], [2.199, 3.38, 19.151], [3.936, 3.202, 22.703], [5.669, 4.595, 20.839], [7.438, 6.987, 24.105], [0.442, 8.458, 22.708], [0.443, 5.735, 22.516], [7.431, 3.208, 22.709], [0.434, 0.754, 20.436], [0.441, 6.991, 24.099], [2.19, 9.575, 23.002], [3.943, 5.731, 22.52], [5.534, 8.597, 19.013], [6.018, 7.816, 17.221], [0.446, 4.58, 19.056], [7.434, 1.741, 24.099], [9.194, 8.137, 24.531], [5.736, 2.944, 16.983], [6.961, 5.39, 16.361], [6.312, 8.48, 11.613], [9.839, 9.24, 16.784], [3.632, 6.155, 12.008], [7.391, 4.447, 18.965], [8.055, 6.904, 18.479], [10.084, 8.651, 12.178], [7.453, 9.568, 18.973], [8.278, 7.363, 15.882], [8.096, 2.826, 12.011], [2.894, 9.146, 14.031], [3.67, 1.956, 16.18], [0.472, 7.373, 18.875], [9.205, 1.832, 20.687], [7.598, 3.052, 16.017], [9.225, 8.281, 10.076], [7.096, 5.982, 14.044], [3.038, 6.873, 14.52], [8.534, 9.487, 14.529], [3.858, 7.307, 18.847], [1.279, 5.958, 15.951]]}, "structure_after_r2SCAN": {"cell_angstrom": [10.5, 10.5, 30.0], "elements": "Si Si O O O Si O Si Si O O Si O O Si O O O O O O Si O O Si Si Si Si O O O Si O O O O Si O Si O O O O O Si O O O Si O O Si O Si O O Si O O O Si O Si O O O O O Si O Si O O O O Hf O Hf O Hf O O Hf O Hf Hf O O Hf O O O Hf O Hf O Hf O O O Hf O Hf O Hf Hf O Hf O O O O O O O O O O O O Hf O O O O Hf Hf O O Hf O O O Hf Hf Hf O Hf O O Hf O O O Ce O O O O Sr O O Sr Ce Sr O O Ce O Ce O O O Sr", "tags": "01101100010001111011011010111101100111011111110010010011101000001100010021211111222212222112121221111122111221211121212122121212122221222111221111111111111111111111", "positions_angstrom": [[5.265, 9.789, 6.525], [7.597, 5.757, 9.585], [2.219, 9.126, 11.924], [4.364, 3.748, 6.93], [8.817, 5.35, 10.719], [2.923, 4.903, 11.166], [2.082, 4.79, 7.58], [4.171, 7.804, 8.538], [0.012, 1.104, 7.252], [3.904, 8.28, 10.037], [4.382, 6.175, 8.258], [0.307, 8.926, 6.26], [2.952, 1.602, 7.735], [1.22, 2.02, 13.372], [8.199, 0.078, 14.051], [2.565, 3.696, 12.156], [0.952, 4.632, 14.105], [5.263, 8.869, 7.902], [10.402, 3.664, 11.808], [0.441, 9.356, 19.27], [6.665, 4.502, 9.05], [0.801, 9.321, 17.633], [1.751, 2.909, 9.497], [0.81, 10.486, 6.363], [9.243, 8.261, 15.707], [8.231, 9.89, 6.497], [7.247, 6.49, 17.378], [4.218, 6.386, 13.453], [1.925, 8.198, 17.514], [4.694, 9.887, 11.815], [0.596, 0.721, 8.75], [1.161, 3.579, 12.967], [3.983, 4.002, 19.343], [3.448, 6.298, 5.889], [4.139, 8.991, 5.599], [5.059, 5.194, 14.13], [0.477, 1.851, 17.339], [10.561, 1.715, 15.699], [2.056, 1.378, 9.068], [-0.119, 7.722, 14.759], [9.753, 0.387, 13.579], [5.385, 7.55, 13.245], [6.577, 6.762, 10.366], [9.481, 2.645, 17.591], [10.372, 4.8, 10.62], [1.652, 10.256, 14.629], [1.498, 8.148, 5.469], [10.365, 4.466, 9.056], [0.586, 0.93, 14.386], [6.758, 9.815, 5.838], [2.825, 8.132, 7.68], [5.537, 3.632, 9.929], [8.307, 6.558, 8.35], [2.994, 7.885, 6.072], [7.573, 1.4, 14.7], [2.872, 0.39, 10.052], [3.381, 9.59, 10.902], [8.932, 0.849, 6.889], [8.012, 7.342, 12.855], [9.318, 9.075, 5.571], [3.603, 5.219, 7.15], [0.397, 2.699, 7.141], [4.455, 2.186, 7.536], [5.073, 0.924, 6.699], [6.161, 3.271, 11.328], [1.364, 5.548, 10.798], [5.297, 2.321, 8.935], [10.45, 8.149, 7.678], [1.056, 3.74, 8.25], [4.032, 4.369, 10.097], [9.045, 8.014, 8.508], [8.076, 9.159, 7.93], [2.228, 5.129, 24.922], [7.926, 4.095, 14.354], [9.224, 5.129, 24.918], [9.252, 7.943, 19.697], [7.522, 1.428, 19.312], [4.018, 5.367, 20.814], [9.131, 6.554, 21.118], [7.452, 0.082, 20.828], [9.217, 2.319, 24.978], [2.223, -0.122, 24.928], [0.475, 1.17, 24.556], [0.479, -0.083, 22.972], [9.179, 2.714, 19.684], [9.23, 9.008, 23.458], [9.229, -0.12, 24.93], [0.474, 2.643, 23.17], [3.976, 6.419, 24.554], [5.706, 1.271, 21.016], [2.251, 6.506, 21.143], [5.725, 7.568, 24.981], [7.496, 5.292, 20.822], [5.721, -0.122, 24.914], [2.287, 7.905, 19.662], [7.484, -0.089, 22.972], [2.227, 3.756, 23.451], [9.172, 4.018, 21.325], [2.281, 4.034, 21.306], [0.404, 1.513, 19.174], [5.733, 2.675, 19.515], [5.665, 9.275, 21.279], [9.221, 3.754, 23.452], [7.462, 5.165, 22.972], [0.485, 5.422, 20.888], [3.956, 0.175, 20.835], [1.833, 2.771, 17.492], [5.719, 3.758, 23.455], [2.228, 2.321, 24.979], [4.579, 10.348, 15.13], [2.226, 7.571, 24.98], [1.248, 0.297, 17.255], [2.176, 1.326, 21.045], [7.53, 10.253, 12.62], [7.48, 7.889, 23.169], [3.92, 1.513, 19.225], [5.721, 5.126, 24.933], [5.891, 6.532, 20.754], [3.964, -0.091, 22.967], [3.947, 9.321, 19.305], [5.726, 9.0, 23.451], [5.718, 2.319, 24.979], [2.181, 9.26, 21.257], [3.977, 7.885, 23.161], [9.308, 9.251, 21.287], [3.971, 1.169, 24.548], [2.238, 2.831, 19.603], [3.973, 2.633, 23.153], [5.745, 4.015, 21.27], [7.475, 6.418, 24.556], [0.479, 7.889, 23.159], [0.48, 5.166, 22.967], [7.468, 2.639, 23.16], [0.478, 0.207, 20.886], [0.479, 6.422, 24.55], [2.227, 9.007, 23.453], [3.98, 5.162, 22.97], [5.554, 8.073, 19.468], [6.018, 7.486, 17.588], [0.458, 4.013, 19.507], [7.471, 1.172, 24.55], [9.231, 7.569, 24.982], [5.856, 2.476, 17.385], [6.893, 5.093, 16.653], [6.708, 8.498, 11.576], [9.816, 8.838, 17.142], [3.604, 6.103, 11.992], [7.463, 3.929, 19.316], [8.069, 6.445, 18.788], [10.472, 8.147, 12.18], [7.48, 9.042, 19.451], [8.249, 7.046, 16.165], [8.034, 2.611, 12.39], [3.565, 9.358, 13.888], [3.75, 1.246, 16.83], [0.482, 6.84, 19.378], [9.254, 1.271, 21.142], [7.578, 2.934, 16.331], [9.157, 8.295, 10.112], [7.09, 5.956, 14.21], [3.117, 7.102, 14.387], [8.228, 9.362, 15.108], [3.897, 6.776, 19.298], [1.457, 6.143, 15.813]]}, "run_times": ["melt and quench of 2 cells with the learned potential PET-MAD, 64 runs (164 atoms): 2,319 to 6,924 s each on 4 vCPUs (AMD EPYC, Intel Xeon).", "r²SCAN relaxation, 128 runs (164 atoms): 512 to 8,379 s each on 16 vCPUs (AMD EPYC, Intel Xeon).", "HSE06 single point, 4 runs (164 atoms): 915 to 1,430 s each on 16 vCPUs (Intel Xeon)."]}